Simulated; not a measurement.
{"formula": "Ga2GeSe", "space_group": "I-42d", "property": "orbital make-up of the electronic states", "method": {"name": "r²SCAN, with Löwdin's projections of the states", "program": "our DFT code", "known_error": "In our tests on 61 crystals, our DFT code and VASP agreed within 0.05 eV on a centre and 1 point on a share nine times in ten, but another choice of orbitals often changes a share by 10 to 60% of itself, and typically moves a centre by 0.1 eV, or by 0.3 for an early metal's d and 0.7 for a metal's p."}, "notes": ["Our DFT code projects the states on free atoms' orbitals, made orthogonal by Löwdin's method, and our own script averages over energy, so counts and shares are approximate.", "A shell's centre is the mean energy of the middle 80% of its filled states, over all its element's atoms, and its marks are the means around their 10% and 90% points. Its count includes its share of the bonds, so a formally empty shell has one too.", "Energies are from the valence-band top, and states are counted down to −17 eV. A shell may have gaps between its marks, so its centre is a mean and needn't be a level. Weight in a distant band can pull a mark far out, and the centre too.", "The shares of the highest filled and the lowest empty state are means over any states that are degenerate with them. Those within 0.3 eV can differ, since a flatter band nearby can outweigh that state.", "The rest of the states lies in shells that aren't named, such as most elements' outer s, or in no orbital, as between the atoms.", "These states are calculated without spin–orbit coupling, which would split Se 4p."], "caution": "Some of these results are doubtful; see the notes after them.", "structure": {"cell": {"a": 5.728, "c": 11.581}, "sites": [["Ga", "8d", 0.2283, 0.25, 0.125], ["Ge", "4a", 0, 0, 0], ["Se", "4b", 0, 0, 0.5]], "relaxed_in": "r²SCAN", "starting_structure": "a calculated one from the Alexandria database"}, "values": {"filled_shells": {"Ga 4s": {"electrons_per_atom": 1.1, "centre_eV": -6.38, "lower_mark_eV": -10.6, "upper_mark_eV": -2.3}, "Ga 4p": {"electrons_per_atom": 1.8, "centre_eV": null, "lower_mark_eV": null, "upper_mark_eV": -0.7}, "Ge 4s": {"electrons_per_atom": 1.2, "centre_eV": -8.45, "lower_mark_eV": -9.9, "upper_mark_eV": -4.3}, "Ge 4p": {"electrons_per_atom": 3.0, "centre_eV": -2.42, "lower_mark_eV": -6.5, "upper_mark_eV": -0.5}, "Se 4p": {"electrons_per_atom": 4.4, "centre_eV": -3.66, "lower_mark_eV": -6.4, "upper_mark_eV": -1.4}}, "shares_within_0.3_eV_of_the_valence_band_top_percent": {"Ge 4p": 46, "Se 4p": 26, "Ga 4p": 24, "Ga 4s": 3, "the rest": 2}, "shares_within_0.3_eV_of_the_conduction_band_bottom_percent": {"Ga 4s": 47, "Ge 4s": 16, "Ga 4p": 14, "Se 4p": 5, "Ge 4p": 5, "the rest": 14}, "shares_of_the_highest_filled_state_percent": {"Ge 4p": 43, "Se 4p": 31, "Ga 4p": 24, "the rest": 2}, "shares_of_the_lowest_empty_state_percent": {"Ga 4s": 52, "Ge 4s": 19, "Ga 4p": 13, "the rest": 16}}, "ground_state": {"method": "r²SCAN", "program": "our DFT code", "energy_above_hull_meV_per_atom": 0, "magnetic_order": "none"}, "notes_on_the_results": {"notes": ["Part of Ga 4p lies far down, among the s bands, which pull its lower mark down to −11.5 eV, and can pull its centre too, which comes out at −3.96 eV, so neither is given as a value.", "At the conduction-band bottom the band is so light that few k-points lie near it, so the shares within 0.3 eV of it may be off by 10 points.", "The remaining notes are on the crystal's structure and ground state.", "At its size, the gap in r²SCAN is typically 20 to 40% too narrow, by our tests, and can be under half the real one."]}, "run_times": {"this_property": ["Our DFT code, r²SCAN single point with density of states (8 atoms, 6×6×6 k-mesh, 11×11×11 k-mesh for the density of states): 19 s on 16 vCPUs (Intel Xeon)."]}}